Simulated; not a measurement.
{"formula": "InSn2GeTe4", "space_group": "P2/m", "property": "Mössbauer parameters", "of": {"nucleus": "119Sn"}, "method": {"name": "r²SCAN+rVV10", "program": "dft", "known_error": "In our tests its isomer shifts missed 27 measured ones by 0.12 mm/s on average, and its splittings were typically a quarter off, and too large for tin(II)."}, "notes": ["The parameters are for atoms at rest. Velocities are for the γ ray of 23.87 keV. The splitting has the sign of eQVzz, for the excited level's tabulated quadrupole moment Q of −132 mb (Stone, IAEA, INDC(NDS)-0833, 2021). A site's number counts its element's sites in the structure's order.", "The isomer shift is against CaSnO₃ or SnO₂, from the density at the nucleus by a straight line that is fitted to the measured shifts of 27 sites. How well it ranks similar crystals hasn't been tested.", "Spin–orbit coupling is left out, which can move the gradients at and beside In, Sn and Te. In our tests it moved some heavy elements' by next to nothing, and Bi's in Bi₂Se₃ by over half."], "caution": "Some of these results are doubtful; see the notes after them.", "structure": {"cell": {"a": 7.591, "b": 4.363, "c": 7.594, "beta": 109.3}, "sites": [["In", "1a", 0, 0, 0], ["Sn", "1e", 0.5, 0.5, 0], ["Sn", "1g", 0.5, 0, 0.5], ["Ge", "1f", 0, 0.5, 0.5], ["Te", "2m", 0.2385, 0, 0.74], ["Te", "2n", 0.2428, 0.5, 0.2533]], "relaxed_in": "r²SCAN+rVV10", "starting_structure": "a calculated one from the Alexandria database"}, "values": {"sites": {"Sn1": {"isomer_shift_mm_per_s": 3.38, "quadrupole_splitting_mm_per_s": 0.03}, "Sn2": {"isomer_shift_mm_per_s": 3.34, "quadrupole_splitting_mm_per_s": 0.04, "Vzz_1e21_V_per_m2": -0.45, "asymmetry": 0.05, "Vzz_axis": "at 51° to its shortest bond (to Te)"}}, "mean_isomer_shift_mm_per_s": 3.36}, "ground_state": {"method": "r²SCAN+rVV10", "program": "dft", "energy_above_hull_meV_per_atom": 60, "magnetic_order": "none"}, "notes_on_the_results": {"notes": ["At Sn1, a coarser mesh of k-points changes the quadrupole splitting by 0.01 mm/s.", "So its gradient, in 10²¹ V/m², isn't given as a value: Vzz = −0.36 at 52° to its shortest bond (to Te) and η = 0.01.", "At Sn2, a coarser mesh of k-points changes the quadrupole splitting by 0.01 mm/s.", "By Löwdin's projections, Sn1's valence shell holds 1.85 s and 1.99 p electrons, of which the p orbital along the axis of Vzz holds 0.66 electrons, and the two across it 0.66 each on average; Sn2's valence shell holds 1.84 s and 2.04 p electrons, of which the p orbital along the axis of Vzz holds 0.68 electrons, and the two across it 0.68 each on average. These counts move charge from anions to cations, so they compare only between sites with like neighbours, and to about 0.03 electron. In our tests an imbalance of under 0.2 electron followed the gradient poorly. In a few test crystals an s electron was worth about +3.6 mm/s of shift, and a p electron −0.4."]}, "run_times": {"this_property": ["r²SCAN+rVV10 single point with electric field gradients, 2 runs (8 atoms): 21 s (864 k-points) and 44 s (1,760 k-points) on 16 vCPUs (AMD EPYC).", "r²SCAN+rVV10 single point (8 atoms, 384 k-points): 21 s on 16 vCPUs (AMD EPYC).", "Together these used 23 vCPU-minutes."]}}